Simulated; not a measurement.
{"formula": "BeCdSn2As4", "space_group": "I-4", "property": "point defect", "of": {"defect": "As vacancy"}, "method": {"name": "HSE06 supercell at one k-point, with the atoms held where r²SCAN+rVV10 left them after a search in PBEsol, and corrected for its size", "program": "VASP 6.6.1, with our DFT code for the band gap and the permittivities, our DFT code for the step to the valence-band top, and pydefect 0.10.1 for the correction", "known_error": "Seven anion vacancies' levels were 0.5 eV from measured ones on average. Any check of this hybrid's levels against measurement, here or in the notes, used r²SCAN's step from the supercell's highest filled level to the valence-band top. None was repeated with the hybrid's own step, which is used here. That step is calculated in our DFT code, and is taken to be the same in VASP."}, "notes": ["Charges from +3 to −1 were calculated, in a supercell of 48 atoms whose images lie 10.9 Å apart. There, at one mean-value k-point, away from Γ, VASP relaxed twelve defect structures with PBEsol, and then, with r²SCAN+rVV10, the best at each charge that the defect held. A relaxation stops, often at its first step in the second functional, once it is predicted to gain under 4 meV more in the first or 8 meV in the second, and that gain is counted. One that runs out of steps may have up to 50 meV left. The size correction (after Kumagai and Oba) uses a static permittivity of 13.9 to 14.1 by axis, from our DFT code's perturbation theory with r²SCAN. That functional gives this crystal a direct gap of only 0.51 eV, so the permittivity is a rough one, from a coarse k-mesh that avoids the points of high symmetry.", "The remaining notes are on the crystal's structure and ground state.", "With spin–orbit coupling a gap in r²SCAN+rVV10 is usually too narrow, so it needn't be nearer the real one than the gap without."], "caution": "Some of these results are doubtful; see the notes after them.", "structure": {"cell": {"a": 5.817, "c": 11.733}, "sites": [["Be", "2a", 0, 0, 0], ["Cd", "2c", 0, 0.5, 0.25], ["Sn", "2b", 0, 0, 0.5], ["Sn", "2d", 0, 0.5, 0.75], ["As", "8g", 0.2238, 0.2248, 0.8854]], "relaxed_in": "r²SCAN+rVV10", "starting_structure": "a calculated one from the Open Quantum Materials Database"}, "values": {"host_band_gap_eV": 0.83, "stable_charges": [1, 0, -1], "transition_levels": [{"charges": "+1/0", "above_valence_band_eV": 0.08, "below_conduction_band_eV": 0.76}, {"charges": "0/-1", "above_valence_band_eV": 0.33, "below_conduction_band_eV": 0.51}]}, "ground_state": {"method": "r²SCAN+rVV10", "program": "our DFT code", "energy_above_hull_meV_per_atom": 22, "magnetic_order": "none"}, "notes_on_the_results": {"notes": ["VASP then ran HSE06 on three of the defect's structures and on the perfect cell, with the atoms held. Those are the states that were stable in r²SCAN or might become so, and the hybrid hasn't tested any other charge. The valence-band top is the perfect cell's highest level, moved by HSE06's own step from its k-point to the true top, and the gap of 0.8 eV is HSE06's by our DFT code. These values leave out spin–orbit coupling, which narrows the ground state's gap by 0.10 eV. The step from the perfect cell's highest filled level to the valence-band top is 0.47 eV, by two HSE06 runs in our DFT code on r²SCAN+rVV10's structures: the perfect supercell at its one k-point, and the crystal's own cell on a k-mesh. Having only one k-point shifts that level, usually downwards through the exact exchange, and counting the step from it cancels that error.", "As the Fermi level rises through the gap, the defect's charge goes from +1 to 0, then −1. (+1/0) lies 0.08 eV above the valence-band top and 0.76 eV below the conduction-band bottom. (0/−1) lies 0.33 eV above the valence-band top and 0.51 eV below the conduction-band bottom.", "Counting from the valence-band top, the study from r²SCAN+rVV10's energies, in the same gap, has (+1/0) at 0.02 eV; (0/−1) at 0.30 eV. Not all of that study's levels are settled.", "At a charge of +1, its nearest Be (at first 2.28 Å away) moves about 0.55 Å outwards, its 2 nearest Sn (at first 2.60 to 2.64 Å away) move about 0.3 Å inwards, and its nearest Cd (at first 2.61 Å away) moves about 0.05 Å outwards. At a charge of 0, with one unpaired electron and 52% of the atoms' spin on two Sn and one As, its nearest Be (at first 2.28 Å away) moves about 0.55 Å outwards, its 2 nearest Sn (at first 2.60 to 2.64 Å away) move about 0.25 Å inwards, and its nearest Cd (at first 2.61 Å away) moves about 0.45 Å inwards. At a charge of −1, its nearest Be (at first 2.28 Å away) moves about 0.55 Å outwards, its 2 nearest Sn (at first 2.60 to 2.64 Å away) move about 0.35 Å inwards, and its nearest Cd (at first 2.61 Å away) moves about 0.5 Å inwards.", "The level (+1/0) lies so near the valence-band top that the charge +1 may not be stable.", "The remaining notes are on the crystal's structure and ground state.", "In r²SCAN+rVV10, a gap as narrow as this crystal's is often half the real one, or less."]}, "run_times": {"this_property": ["Our DFT code, r²SCAN single point, 2 runs (8 atoms): 9 s (4×4×4 k-mesh) and 15 s (200 k-points) on 4 vCPUs (AMD EPYC).", "Our DFT code, r²SCAN single point with band energies, 2 runs (8 atoms, 128 k-points): 10 s (bands at 3 k-points) and 24 s (bands at 97 k-points) on 4 vCPUs (AMD EPYC).", "Our DFT code, HSE06 single point with band energies (8 atoms, 75 k-points, bands at 1 k-point): 44 s on 16 vCPUs (AMD EPYC).", "Our DFT code, r²SCAN single point with band energies (8 atoms, 5×5×5 k-mesh, bands at 4 k-points): 15 s on 4 vCPUs (AMD EPYC).", "Our DFT code, r²SCAN DFPT permittivity and Born charges with their ground state (8 atoms, 4×4×4 k-mesh): 3.2 min on 16 vCPUs (AMD EPYC).", "Our DFT code, r²SCAN DFPT Γ-point phonons with their ground state (8 atoms, 4×4×4 k-mesh): 11 min on 16 vCPUs (AMD EPYC).", "pydefect, finite-size charge corrections, 13 runs: 2 to 3 s each on 4 vCPUs, summing to 28 s.", "Our DFT code, HSE06 single point of the perfect supercell for the step to the valence-band top (48 atoms, 1 k-point): 43 s on 16 vCPUs (Intel Xeon).", "Our DFT code, HSE06 single point with band edges for the step to the valence-band top (8 atoms, 125 k-points): 41 s on 16 vCPUs (Intel Xeon).", "Its runs, timed or not, include those on the perfect crystal, and the semilocal search for the defect's structures."]}}